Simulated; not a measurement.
{"formula": "Sc11Nb3O24", "space_group": "P1", "property": "point defect", "of": {"defect": "W on Nb's site", "site": ["Nb", "1a", 0.6062, 0.0791, 0.7762]}, "method": {"name": "DD-RSH-CAM supercell at one k-point, with the atoms held where r²SCAN left them after a search in PBEsol, and corrected for its size", "program": "VASP 6.6.1, with our DFT code for the band gap and the permittivities, and pydefect 0.10.1 for the correction", "known_error": "Seventeen donors' levels were 0.19 eV from measured ones on average, but the six deeper than 0.1 eV were 0.4 off and the worst 1.7."}, "notes": ["Charges from +1 to −1 were calculated, in a supercell of 114 atoms whose images lie 9.3 Å apart. There, at one mean-value k-point, away from Γ, VASP relaxed twelve defect structures with PBEsol, and then, with r²SCAN, the best at each charge that the defect held. A relaxation stops, often at its first step in the second functional, once it is predicted to gain under 4 meV more in the first or 8 meV in the second, and that gain is counted. One that runs out of steps may have up to 50 meV left. The size correction (after Kumagai and Oba) uses a static permittivity of 25 to 35 by axis. Of three sites it is on the one that is lowest at a charge of +1, by 0.08 and 0.67 eV in PBEsol. Its other charges were started only there, and on another site its levels may differ.", "Spin–orbit coupling is left out, though it is strong in the 5d shell of W, so any level or spin that involves that shell is less sure.", "The remaining notes are on the crystal's structure and ground state.", "In a wide-gap oxide of Ti, V, Nb, Ta, Mo or W, the gap in r²SCAN is typically 0 to 15% below the measured edge of absorption, by our tests."], "caution": "Some of these results are doubtful; see the notes after them.", "values": {"stable_charges": null, "transition_levels": null}, "structure": {"cell": {"a": 7.866, "b": 7.887, "c": 7.921, "alpha": 71.33, "beta": 72.25, "gamma": 72.31}, "sites": [["Sc", "1a", 0, 0, 0], ["Sc", "1a", 0.02, 0.7955, 0.6767], ["Sc", "1a", 0.1776, 0.3567, 0.8835], ["Sc", "1a", 0.2123, 0.1602, 0.5556], ["Sc", "1a", 0.3159, 0.971, 0.2177], ["Sc", "1a", 0.4994, 0.4954, 0.4864], ["Sc", "1a", 0.5347, 0.2833, 0.176], ["Sc", "1a", 0.6789, 0.8613, 0.3817], ["Sc", "1a", 0.7099, 0.6495, 0.0634], ["Sc", "1a", 0.8231, 0.4649, 0.7112], ["Sc", "1a", 0.8914, 0.1789, 0.3511], ["Nb", "1a", 0.0995, 0.5815, 0.2858], ["Nb", "1a", 0.3928, 0.6759, 0.8419], ["Nb", "1a", 0.6062, 0.0791, 0.7762], ["O", "1a", 0.0194, 0.2416, 0.7842], ["O", "1a", 0.0208, 0.3498, 0.4033], ["O", "1a", 0.0982, 0.1642, 0.1095], ["O", "1a", 0.1123, 0.9897, 0.4583], ["O", "1a", 0.1904, 0.8041, 0.1544], ["O", "1a", 0.2032, 0.8935, 0.7818], ["O", "1a", 0.2502, 0.5063, 0.0333], ["O", "1a", 0.2794, 0.5882, 0.6887], ["O", "1a", 0.3298, 0.4332, 0.3643], ["O", "1a", 0.3787, 0.2137, 0.6912], ["O", "1a", 0.4371, 0.0641, 0.3713], ["O", "1a", 0.4749, 0.1511, 0.0073], ["O", "1a", 0.52, 0.7443, 0.285], ["O", "1a", 0.5157, 0.8382, 0.8952], ["O", "1a", 0.588, 0.6626, 0.6169], ["O", "1a", 0.6056, 0.4887, 0.9466], ["O", "1a", 0.6918, 0.3027, 0.6441], ["O", "1a", 0.6911, 0.4024, 0.2686], ["O", "1a", 0.742, 0.9841, 0.5552], ["O", "1a", 0.7774, 0.0793, 0.1919], ["O", "1a", 0.8303, 0.9384, 0.8685], ["O", "1a", 0.8809, 0.7072, 0.1903], ["O", "1a", 0.9333, 0.5636, 0.8676], ["O", "1a", 0.9698, 0.6586, 0.5079]], "relaxed_in": "r²SCAN", "starting_structure": "a calculated one from the Materials Project"}, "ground_state": {"method": "r²SCAN", "program": "our DFT code", "energy_above_hull_meV_per_atom": 8, "magnetic_order": "none"}, "notes_on_the_results": {"notes": ["VASP then ran DD-RSH-CAM on three of the defect's structures and on the perfect cell, with the atoms held. Those are the states that were stable in r²SCAN or might become so, with any other spin that lay lowest in PBEsol but that neither of the two could hold, and the hybrid hasn't tested any other charge. The valence-band top is the perfect cell's highest level, moved by r²SCAN's step from its k-point to the true top, and the gap of 5.8 eV is DD-RSH-CAM's by our DFT code. DD-RSH-CAM's share of exact exchange falls from 100% at short range to 21% at long range, which is the inverse of the crystal's electronic permittivity, and is half way between at 0.3 Å. Where a band edge is made of d levels whose shell isn't full, DD-RSH-CAM's gap can be far too wide: by 1 to 3 eV in the monoxides from MnO to NiO (Liu et al., 2020, J. Phys.: Condens. Matter 32, 015502). In our tests it is 0.7 eV too wide in TiO₂, whose shell is empty, and in LiCoO₂, whose cobalt has no moment, it is 6.5 eV where HSE06 gives 4.2.", "Its levels in DD-RSH-CAM aren't settled, since not every run finished soundly.", "Counting from the valence-band top, the study from r²SCAN's energies, in HSE06's gap of 4.8 eV, has (+1/0) at 3.79 eV. That puts (+1/0) 1.01 eV below HSE06's conduction-band bottom.", "These further numbers aren't settled. By DD-RSH-CAM's own states, at +1 and 0, (+1/0) lies 1.66 eV below the conduction-band bottom."]}, "run_times": {"this_property": ["Our DFT code, r²SCAN DFPT permittivity and Born charges with their ground state (38 atoms, 3×3×3 k-mesh, further k-points of its own for the field's response): 56 s on 16 vCPUs (AMD EPYC).", "Our DFT code, RPA@r²SCAN dielectric matrix at one q-point with its ground state (38 atoms, 1 k-point, 1,801 empty bands, 150 eV screening cutoff): 32 s on 16 vCPUs (AMD EPYC).", "Our DFT code, DD-RSH-CAM single point (38 atoms, 12 k-points): 4.1 min on 16 vCPUs (AMD EPYC).", "Our DFT code, DD-RSH-CAM's screened stand-in single point with band energies (38 atoms, 12 k-points, bands at 3 k-points): 6.5 min on 16 vCPUs (Intel Xeon).", "Our DFT code, r²SCAN single point (38 atoms, 3×3×3 k-mesh): 71 s on 4 vCPUs (AMD EPYC).", "Our DFT code, HSE06 single point with band energies (38 atoms, 12 k-points, bands at 3 k-points): 5.1 min on 16 vCPUs (Intel Xeon).", "Our DFT code, r²SCAN single point with band energies (38 atoms, 60 k-points, bands at 4 k-points): 29 s on 16 vCPUs (AMD EPYC).", "Our DFT code, r²SCAN DFPT Γ-point phonons, permittivity and Born charges with their ground state (38 atoms, 3×3×3 k-mesh, further k-points of its own for the field's response): 4.9 min on 16 vCPUs (AMD EPYC).", "pydefect, finite-size charge corrections, 13 runs: 2 to 4 s each on 4 vCPUs, summing to 38 s.", "Its runs, timed or not, include those on the perfect crystal, and the semilocal search for the defect's structures."]}}